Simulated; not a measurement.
{"fragment": "Al(N(CH3)2)3", "formula": "AlC6H18N3", "covered_by": "dmap*, 4 in the cell, or 2.4 a nm²", "abbreviations": {"dmap": "1-dimethylamino-2-propoxide, C5H12NO"}, "face": "NiAl(110)", "about": "Part of a network of reactions for the thermal atomic layer deposition of NiAl on itself. The slab was cut from the crystal at rev-vdW-DF2's lattice (a = 2.881 Å), and is 6.2 Å thick, with its lowest 50% of atoms held and Al and Ni outermost. In rev-vdW-DF2 it had the lowest surface energy of 8 endings of 5 low-index faces that aren't polar, each in its smallest cell, at chemical potentials midway between those of the film's equilibria with its two neighbouring solids. In rev-vdW-DF2's tests of this slab with Cl, CO and an adatom, a finer k-mesh than the energies' moved an energy of adsorption by up to 0.02 eV (1.2%), a wider cell (where the site was the same) by 0.01 eV (1.1%), and more held layers by 0.04 eV (2.9%), where the percentages are of those energies' mean size.", "method": "Plane-wave PAW DFT in our DFT code. rev-vdW-DF2 made the structures and vibrations, from starts that learned potentials proposed, and r²SCAN+rVV10, optB88-vdW and RPBE are single points on those structures. optB88-vdW is close kin to rev-vdW-DF2, so their agreement shows little. RPBE has no dispersion, so it binds large fragments too weakly, to the slab and to each other. A star marks what is adsorbed. Energies are electronic, with no zero-point energy unless they say so. PET-MAD ran with D3 dispersion. The slab is Al56Ni56, with its lowest 56 atoms held, in a cell of 1.64 nm² by 27.5 Å, with a dipole correction. Its k-mesh is 2×2 shifted for structures and 3×3 for energies, which are extrapolated from a Gaussian smearing of 0.2 eV. Each energy had a search for lower electronic states. rev-vdW-DF2's also tested for a magnet, and the other methods have spin only where it found one. In a bond or a structure the slab's atoms are marked (s) and the layer's (l), and z is from the slab's highest atom under the layer alone. Atoms count as bonded within 1.22 times the sum of their covalent radii plus 0.1 Å, and hollows of different stacking aren't told apart. Wavenumbers are with the slab held still, so by the reduced mass the stretch of a bond to one of its atoms is too low, by up to about half where that atom is much the lighter. The layer is held still too, so the stretch of a heavy atom's bond to one of its light atoms can be several times too low. The layer's copies are spectators, and whatever the equation names is added to them. Every structure has that same count, which stay whole on the slab but are arranged anew, and its energy is taken against the layer alone, as its own search arranged it, which needn't be the lowest way. What is added can squeeze the spectators into the rest of a small cell, which can cost more than on a wide face at this coverage. Only a metal atom that is added, bare or in a complex, may bond to spectators, and not if one of its ligands is their like. Any other bond to one counts as another species, and so as another step. Whether such a layer would form, or last at a process's temperature, isn't tested here.", "the_layer_alone_in_rev-vdW-DF2": {"copies_by_their_bonds": {"N to 1 Al; O to 1 Al and 1 Ni": 2, "N to 1 Al; O to 1 Al": 1, "O to 2 Al": 1}}, "known_errors": ["Against 9 binding energies of H, O and small molecules on Ru, Rh and Ir, derived from measurements, the mean absolute error was 0.33 eV (29% of the mean size) in rev-vdW-DF2, 0.49 (43%) in r²SCAN+rVV10, 0.33 (29%) in optB88-vdW and 0.29 (25%) in RPBE. In rev-vdW-DF2, all of them were too strong. RPBE's error is mostly that of NH₃ and two alkanes, which it binds too weakly or not at all. In rev-vdW-DF2, 7 differences between them of over 0.2 eV (0.61 on average) were 25% off, and 100% had the right sign. So rev-vdW-DF2 missed our pass mark (0.2 eV and 25%, with differences under 50% off and 85% right in sign). Trends between faces are barely tested. No measured case had a halogen, a precursor or a large ligand, or was on Mo or a compound.", "In all 26 whole reactions that were checked against tabulated enthalpies (of metal halides, carbonyls and RuO₄), all four methods put the way from the gaseous precursor to the film too far uphill, by a mean 1.6 to 1.9 eV a molecule (47% to 57% of the mean size). Their spread doesn't show this error, and how it's shared among the steps is unknown.", "That check is of clean faces. Among spectators only two values were checked, water's binding among O on Ru and CO's barrier to burning among O on Rh (with 0.44 of a layer, against the measured 0.5), and the mean absolute error was 0.18 eV (20% of the mean size) in rev-vdW-DF2, 0.33 (37%) in r²SCAN+rVV10, 0.18 (21%) in optB88-vdW and 0.27 (30%) in RPBE. These are too few for a pass.", "A lower arrangement may exist. A fragment that is no step's reactant has seldom had such a start.", "Of 161 random states and tops on covered faces, a search twice as long from another seed found one lower by over 0.1 eV for 29 (18%), by 1.12 eV at most, and only a higher one for 25. It found one for 1 of the 2 that had none.", "In 14 random cases with no spin in the narrower cells, VASP's r²SCAN+rVV10 gave the saddles' heights over their two ends within 0.008 eV of this program's on average (1.0% of their mean size), and 0.04 eV at worst."], "search": "The learned potential PET-MAD relaxed 56 starts, and then 32 changes to the lowest. The starts brought the free molecule down onto the layer or into a hole in it, or took its poses from the clean face, so a lower form may lie behind a barrier. Some were set aside, as a spectator broke up (5 starts); one of the slab's atoms left its site (1 start); two spectators came within bonding distance (1 start). Another learned potential relaxed the lowest again. DFT relaxed 5 of the proposed structures. The given state is from one that was taken from the path of a step.", "reaction": "Al(N(CH3)2)3(g) → Al(N(CH3)2)3*", "its_energy_eV": {"covered": {"rev-vdW-DF2": -0.83, "r²SCAN+rVV10": -0.77, "optB88-vdW": -1.25, "RPBE": 1.47, "range": "2.72 eV, 252% of their mean size (0.48 eV without RPBE)", "signs": "differ, but only by RPBE's"}, "clean": {"rev-vdW-DF2": -2.57, "r²SCAN+rVV10": -2.76, "optB88-vdW": -2.69, "RPBE": -0.75}}, "rise_from_the_clean_face_eV": {"rev-vdW-DF2": 1.74, "r²SCAN+rVV10": 1.99, "optB88-vdW": 1.44, "RPBE": 2.22, "range": "0.78 eV, 42% of their mean size (0.55 eV without RPBE)", "signs": "agree"}, "in_rev-vdW-DF2": {"bonded": "Al to 2 Al and 1 Ni; N to 1 Al (×2)", "bonded_on_the_clean_face": "Al to 2 Al and 1 Ni; N to 1 Al (×2)", "bonds_to_the_slab_Å": {"Al1–Ni(s)": [2.38], "Al1–Al(s)": [2.93, 3.0], "N6–Al(s)": [2.03], "N15–Al(s)": [2.08]}, "own_bonds_Å": {"Al1–N6": 1.98, "C2–N6": 1.47, "N6–C7": 1.48, "Al1–N15": 1.97, "C11–N15": 1.47, "N15–C16": 1.47, "Al1–N24": 1.85, "C20–N24": 1.45, "N24–C25": 1.45}, "bader_charge_e": -0.36, "bader_charges_e": {"Al1": 2.25, "C2": 0.3, "N6": -1.48, "C7": 0.29, "C11": 0.29, "N15": -1.46, "C16": 0.29, "C20": 0.35, "N24": -1.35, "C25": 0.35}, "work_function_eV": {"the_layer_alone": 2.76, "with_it": 3.2}, "to_the_nearest_spectators_Å": ["H13–H(l) 1.71", "H5–H(l) 1.81", "H14–H(l) 2.15"], "structure_Å": "Al1 0.00 0.00 1.72; C2 2.85 0.14 2.50; H3 3.06 1.06 1.94; H4 2.50 0.40 3.51; H5 3.79 -0.41 2.61; N6 1.86 -0.69 1.80; C7 1.87 -2.01 2.46; H8 2.85 -2.50 2.30; H9 1.12 -2.69 2.02; H10 1.68 -1.91 3.54; C11 1.01 2.67 2.57; H12 1.21 2.33 3.60; H13 0.80 3.75 2.60; H14 1.91 2.52 1.96; N15 -0.12 1.96 1.96; C16 -1.36 2.37 2.64; H17 -1.57 3.43 2.43; H18 -1.30 2.21 3.73; H19 -2.20 1.77 2.26; C20 -0.52 -0.22 4.54; H21 -0.04 0.77 4.50; H22 -1.44 -0.12 5.16; H23 0.17 -0.89 5.10; N24 -0.81 -0.74 3.21; C25 -1.24 -2.11 3.32; H26 -2.13 -2.22 3.98; H27 -1.51 -2.52 2.33; H28 -0.46 -2.77 3.76; Al(s) 2.01 -0.88 -0.22; Al(s) -0.32 2.38 -0.07; Ni(s) -0.41 -0.10 -0.62; H(l) 0.22 5.36 2.50; H(l) 5.23 -1.33 2.00; H(l) 2.93 4.37 2.34"}, "notes_on_the_results": {"doubts": ["Al(N(CH3)2)3*, with the layer, moves an atom of the slab by about 1.15 Å, so it doesn't simply lie on the face as that was cut."]}, "run_times": ["a search for a fragment's layers with the learned potential PET-MAD (283 atoms): 6,608 s on 16 vCPUs (AMD EPYC).", "anneals by molecular dynamics, and relaxations with a learned potential, and not DFT (188 atoms): 114 s on one shared H100.", "relaxations with a learned potential, and not DFT, 2 runs (188 to 216 atoms): 2 to 3 s each on one shared H100.", "rev-vdW-DF2 relaxation of a slab in our DFT code, 10 runs (188 to 216 atoms): 97 to 725 s each on 16 vCPUs (AMD EPYC, Intel Xeon).", "rev-vdW-DF2 single point on a slab in our DFT code, with a search for lower electronic states, 4 runs (188 atoms): 45 to 2,565 s each on 16 vCPUs (AMD EPYC, Intel Xeon).", "a search for a fragment's poses with the learned potential PET-MAD (140 atoms): 2,565 s on 16 vCPUs (AMD EPYC).", "a search for a fragment's poses among spectators with the learned potential PET-MAD (216 atoms): 3,258 s on 16 vCPUs (Intel Xeon).", "r²SCAN+rVV10 single point on a slab in our DFT code, with a search for lower electronic states, 2 runs (188 atoms): 586 to 703 s each on 16 vCPUs (AMD EPYC, Intel Xeon).", "optB88-vdW single point on a slab in our DFT code, with a search for lower electronic states, 2 runs (188 atoms): 96 to 238 s each on 16 vCPUs (AMD EPYC, Intel Xeon).", "RPBE single point on a slab in our DFT code, with a search for lower electronic states, 2 runs (188 atoms): 74 to 100 s each on 16 vCPUs (AMD EPYC).", "rev-vdW-DF2 single point on a slab in our DFT code, with a search for lower electronic states, 2 runs (216 atoms): 237 to 275 s each on 32 vCPUs (AMD EPYC).", "rev-vdW-DF2 force constants of an adsorbate by finite differences in our DFT code, 5 runs (216 atoms): 1,071 to 2,056 s each on 16 vCPUs (AMD EPYC, Intel Xeon).", "r²SCAN+rVV10 single point on a slab in our DFT code, with a search for lower electronic states, 2 runs (216 atoms): 167 to 200 s each on 32 vCPUs (AMD EPYC).", "optB88-vdW single point on a slab in our DFT code, with a search for lower electronic states, 2 runs (216 atoms): 62 to 74 s each on 32 vCPUs (AMD EPYC).", "RPBE single point on a slab in our DFT code, with a search for lower electronic states, 2 runs (216 atoms): 55 to 57 s each on 32 vCPUs (AMD EPYC).", "rev-vdW-DF2 relaxation with a molecule's height held in our DFT code, with the learned potential PET-MAD choosing the steps (216 atoms): 838 s on 16 vCPUs (Intel Xeon)."]}